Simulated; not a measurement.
{"formula": "Sr2CoMoO6", "space_group": "P2_1/c", "property": "altermagnetism and spin splitting", "method": {"name": "r²SCAN+U (U = 2.3 eV on Co and 2.7 eV on Mo)", "program": "dft", "known_error": "Its classing of a given order agreed with a second analysis for all 137 antiferromagnets in our tests, so it is as sure as the calculated order and structure."}, "notes": ["In the calculated order, spins are opposed in half of the Co–Co pairs at 5.60 Å and in all at 7.90 Å. The real crystal's pattern can be another.", "The remaining notes are on the crystal's structure and ground state.", "In our tests on oxides, the gap in r²SCAN with a U missed measured ones by 0.5 eV on average, and was about as often too wide as too narrow.", "r²SCAN+U can choose the wrong magnetic order, or give one to a crystal that really has none."], "structure": {"cell": {"a": 5.606, "b": 5.596, "c": 9.7, "beta": 125.42}, "sites": [["Sr", "4e", 0.247, 0.0193, 0.7499], ["Co", "2a", 0, 0, 0], ["Mo", "2d", 0.5, 0, 0.5], ["O", "4e", 0.2125, 0.2175, 0.4742], ["O", "4e", 0.2574, 0.7367, 0.4725], ["O", "4e", 0.3115, 0.007, 0.2604]], "relaxed_in": "r²SCAN+U (U = 2.3 eV on Co and 2.7 eV on Mo)", "starting_structure": "a calculated one from the Alexandria database"}, "values": {"is_altermagnet": false, "largest_spin_moment_within_a_sphere_μB": 2.61, "best_other_order_less_best_altermagnet_meV_per_magnetic_atom": -11}, "ground_state": {"method": "r²SCAN+U", "program": "dft", "energy_above_hull_meV_per_atom": 0, "magnetic_order": "antiferromagnetic"}, "notes_on_the_results": {"notes": ["It isn't an altermagnet, since a translation takes one spin's atoms to the other's, which makes the two spins' bands the same at every k-point. Of the orders that were searched, the best altermagnet lies 11 meV per Co higher. That compares the best order of each sort on the structure and k-points of the search's rougher runs, and so leaves out what each gains by relaxing."]}}